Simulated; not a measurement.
{"formula": "InS", "space_group": "Pnnm", "property": "point defect", "of": {"defect": "Br on S's site"}, "method": {"name": "HSE06 supercell at one k-point, with the atoms held where r²SCAN left them after a search in PBEsol, and corrected for its size", "program": "VASP 6.6.1, with our DFT code for the band gap and the permittivities, and pydefect 0.10.1 for the correction", "known_error": "Twenty donors' levels were 0.13 eV from measured ones on average, but the eight deeper than 0.1 eV were 0.3 off and the worst 1.2."}, "notes": ["Charges from +1 to −1 were calculated, in a supercell of 48 atoms whose images lie 10.2 Å apart. There, at one mean-value k-point, away from Γ, VASP relaxed eight defect structures with PBEsol, and then, with r²SCAN, the best at each charge that the defect held. A relaxation stops, often at its first step in the second functional, once it is predicted to gain under 4 meV more in the first or 8 meV in the second, and that gain is counted. One that runs out of steps may have up to 50 meV left. The size correction (after Kumagai and Oba) uses a static permittivity of 12.7 to 15.5 by axis.", "A DX centre isn't ruled out, since the search has missed that deep state of charge −1 in other such donors. Only the nearest neighbours are listed, so longer bonds may be left out.", "A shallow level's depth isn't the hybrid's own, since the model takes its mass and permittivity from the study in r²SCAN.", "The remaining notes are on the crystal's structure and ground state.", "The gap in r²SCAN is typically 20 to 30% too narrow, by our tests."], "caution": "Some of these results are doubtful; see the notes after them.", "values": {"host_band_gap_eV": 2.2, "stable_charges": [1, 0], "transition_levels": [{"charges": "+1/0", "above_valence_band_eV": 2.17, "below_conduction_band_eV": 0.03, "kind": "shallow donor"}]}, "structure": {"cell": {"a": 4.703, "b": 10.658, "c": 3.964}, "sites": [["In", "4g", 0.124, 0.1194, 0], ["S", "4g", 0.0417, 0.6552, 0]], "relaxed_in": "r²SCAN", "starting_structure": "a measured one from the Crystallography Open Database"}, "ground_state": {"method": "r²SCAN", "program": "our DFT code", "energy_above_hull_meV_per_atom": 0, "magnetic_order": "none"}, "notes_on_the_results": {"notes": ["VASP then ran HSE06 on three of the defect's structures and on the perfect cell, with the atoms held. Those are the states that were stable in r²SCAN or might become so, and the hybrid hasn't tested any other charge. The valence-band top is the perfect cell's highest level, moved by r²SCAN's step from its k-point to the true top, and the gap of 2.2 eV is HSE06's by our DFT code.", "As the Fermi level rises through the gap, the defect's charge goes from +1 to 0. (+1/0) is shallow: no deeper state of its electron was found, and a hydrogen-like model with a calculated band mass of 0.38 free-electron masses binds it by roughly 0.028 eV. No negative state was found to be stable in the gap (though the crossing (+1/−1) lies only 0.06 eV inside the conduction band).", "Counting from the valence-band top, the study from r²SCAN's energies, in the same gap, has (+1/0) shallow, about 0.028 eV from the conduction-band bottom by a hydrogen-like model.", "At a charge of +1, it has 3 In at 2.78 to 2.85 Å, where S had 3 In at 2.53 to 2.56 Å.", "In HSE06 some of the charge is in a band at a charge of 0, so that state is left out.", "These further numbers aren't settled. A state at a charge of 0 isn't counted, since some of the charge is in a band. If it is counted, then by HSE06's own states, at +1, 0 and −1, (+1/0) lies 0.01 eV inside the conduction band. The energy of so spread an electron depends on the cell. At its one k-point, the perfect crystal's lowest empty level lies 0.32 eV above the conduction-band bottom, and the electron gains up to 0.11 eV by exchange with itself.", "Another form of this crystal is 5 meV per atom lower, so this one may be unstable to a distortion that this supercell can't hold.", "The remaining notes are on the crystal's structure and ground state.", "Its volume ends 7% larger than in the measured structure from which it began, which is beyond the usual error."]}, "run_times": {"this_property": ["Our DFT code, r²SCAN single point (8 atoms, 48 k-points): 4 s on 4 vCPUs (AMD EPYC).", "Our DFT code, HSE06 single point with band energies (8 atoms, 64 k-points, bands at 6 k-points): 62 s on 16 vCPUs (AMD EPYC).", "Our DFT code, r²SCAN single point with band energies (8 atoms, 96 k-points, bands at 4 k-points): 6 s on 4 vCPUs (AMD EPYC).", "Our DFT code, r²SCAN DFPT Γ-point phonons, permittivity and Born charges with their ground state (8 atoms, 80 k-points, further k-points of its own for the field's response): 22 s on 16 vCPUs (AMD EPYC).", "pydefect, finite-size charge corrections, 10 runs: 2 to 3 s each on 4 vCPUs, summing to 23 s.", "Its runs, timed or not, include those on the perfect crystal, and the semilocal search for the defect's structures."]}}